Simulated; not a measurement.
{"formula": "SiC", "space_group": "P3m1", "property": "large polarons", "method": {"name": "r²SCAN, by Fröhlich's model and Feynman's solution of it, from the band masses, the Born charges and the vibrations at Γ", "program": "dft", "known_error": "In our tests on six simple semiconductors and halides, the electrons' coupling lay within 20% of the value that follows from measurements in five (listed by Devreese, arXiv:cond-mat/0004497) and was half of it in CuCl (whose measured phonon we took from memory), and holes, edges of d or f bands and compounds of Pb, Bi or Po weren't tested."}, "notes": ["Masses are in electron masses, at the polar phonons' energy from each band edge, and α is the Fröhlich coupling. The model leaves out short-range forces, which can trap a carrier whatever its α.", "The remaining notes are on the crystal's structure and ground state.", "The gap in r²SCAN is typically 20 to 30% too narrow, by our tests."], "values": {"electron_frohlich_coupling": 0.471, "electron_polaron_binding_meV": 57, "electron_polaron_mass_m_e": 0.61, "hole_frohlich_coupling": null, "hole_polaron_binding_meV": null, "hole_polaron_mass_m_e": null, "mean_longitudinal_polar_phonon_meV": 121}, "structure": {"cell": {"a": 3.078, "c": 67.986}, "sites": [["Si", "1a", 0, 0, 0], ["Si", "1a", 0, 0, 0.0741], ["Si", "1a", 0, 0, 0.1482], ["Si", "1a", 0, 0, 0.2963], ["Si", "1a", 0, 0, 0.3704], ["Si", "1a", 0, 0, 0.5185], ["Si", "1a", 0, 0, 0.5926], ["Si", "1a", 0, 0, 0.7408], ["Si", "1a", 0, 0, 0.8519], ["Si", "1b", "1/3", "2/3", 0.0371], ["Si", "1b", "1/3", "2/3", 0.1852], ["Si", "1b", "1/3", "2/3", 0.2593], ["Si", "1b", "1/3", "2/3", 0.4074], ["Si", "1b", "1/3", "2/3", 0.4815], ["Si", "1b", "1/3", "2/3", 0.6296], ["Si", "1b", "1/3", "2/3", 0.7037], ["Si", "1b", "1/3", "2/3", 0.7778], ["Si", "1b", "1/3", "2/3", 0.926], ["Si", "1c", "2/3", "1/3", 0.1111], ["Si", "1c", "2/3", "1/3", 0.2222], ["Si", "1c", "2/3", "1/3", 0.3333], ["Si", "1c", "2/3", "1/3", 0.4445], ["Si", "1c", "2/3", "1/3", 0.5556], ["Si", "1c", "2/3", "1/3", 0.6667], ["Si", "1c", "2/3", "1/3", 0.8148], ["Si", "1c", "2/3", "1/3", 0.8889], ["Si", "1c", "2/3", "1/3", 0.963], ["C", "1a", 0, 0, 0.0278], ["C", "1a", 0, 0, 0.1019], ["C", "1a", 0, 0, 0.176], ["C", "1a", 0, 0, 0.3241], ["C", "1a", 0, 0, 0.3982], ["C", "1a", 0, 0, 0.5463], ["C", "1a", 0, 0, 0.6204], ["C", "1a", 0, 0, 0.7686], ["C", "1a", 0, 0, 0.8797], ["C", "1b", "1/3", "2/3", 0.0649], ["C", "1b", "1/3", "2/3", 0.213], ["C", "1b", "1/3", "2/3", 0.2871], ["C", "1b", "1/3", "2/3", 0.4352], ["C", "1b", "1/3", "2/3", 0.5093], ["C", "1b", "1/3", "2/3", 0.6574], ["C", "1b", "1/3", "2/3", 0.7315], ["C", "1b", "1/3", "2/3", 0.8056], ["C", "1b", "1/3", "2/3", 0.9538], ["C", "1c", "2/3", "1/3", 0.139], ["C", "1c", "2/3", "1/3", 0.2501], ["C", "1c", "2/3", "1/3", 0.3612], ["C", "1c", "2/3", "1/3", 0.4723], ["C", "1c", "2/3", "1/3", 0.5834], ["C", "1c", "2/3", "1/3", 0.6945], ["C", "1c", "2/3", "1/3", 0.8426], ["C", "1c", "2/3", "1/3", 0.9167], ["C", "1c", "2/3", "1/3", 0.9908]], "relaxed_in": "r²SCAN", "starting_structure": "a calculated one from the Materials Project"}, "ground_state": {"method": "r²SCAN", "program": "dft", "energy_above_hull_meV_per_atom": 0, "magnetic_order": "none"}, "notes_on_the_results": {"notes": ["ε∞ is 6.61 and ε₀ is 9.94, and 1/ε∞ − 1/ε₀, as a mean over directions, is 0.0506. The longitudinal polar modes that screen most lie at about 121 meV.", "Electrons, at L: the conductivity mass is 0.54, and α uses ⟨√m⟩² = 0.77. Summed over the polar modes, α is 0.47, and with a mean phonon of 121 meV the length √(ħ/2mω) is 6.4 Å. The polaron is bound by 57.2 meV, and its mass is 0.61. With the band's anisotropy, the coupling is taken to add to the polaron's mass as α = 0.69 would in a round band. By direction and band, the masses run from about 0.24 to 13 or more, so one mass stands for them only roughly.", "Holes, at Γ: their bands are flat in some direction, so they have no mass, and the model doesn't apply."]}, "run_times": {"this_property": ["r²SCAN DFPT Γ-point phonons, permittivity and Born charges with their ground state (54 atoms, 64 k-points, further k-points of its own for the field's response): 4.0 min on 16 vCPUs (AMD EPYC).", "r²SCAN single point with band energies, 2 runs (54 atoms, 64 k-points): 74 s (bands at 56 k-points) and 95 s (bands at 98 k-points) on 16 vCPUs (Intel Xeon).", "Together these used 1.8 vCPU-hours."]}}